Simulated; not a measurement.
{"formula": "K2Li14Zr3O14", "space_group": "Immm", "property": "band gap under pressure", "method": {"name": "r²SCAN, from cells of slightly less and more volume with the shape and atoms relaxed, at 0 K", "program": "dft", "known_error": "In our tests of r²SCAN on nine mostly stiff crystals without moments, the gap's dE/d ln V was on average 1.0 eV from the measured one and its dE/dP 7 meV per GPa, though a soft crystal's error per GPa can be many times that."}, "notes": ["The remaining notes are on the crystal's structure and ground state.", "The gap in r²SCAN is typically 20 to 30% too narrow, by our tests."], "caution": "Some of these results are doubtful; see the notes after them.", "values": {"gap_slope_with_pressure_meV_per_GPa": null, "gap_slope_with_log_volume_eV": null, "least_direct_gap_slope_with_log_volume_eV": null, "hydrostatic_bulk_modulus_GPa": 88.1}, "structure": {"cell": {"a": 7.25, "b": 7.773, "c": 12.468}, "sites": [["K", "4e", 0.2623, 0, 0], ["Li", "4g", 0, 0.3458, 0], ["Li", "8l", 0, 0.3581, 0.2706], ["Li", "16o", 0.2274, 0.3411, 0.1354], ["Zr", "2c", 0.5, 0.5, 0], ["Zr", "4i", 0, 0, 0.2277], ["O", "4f", 0.2121, 0.5, 0], ["O", "8l", 0, 0.1799, 0.3721], ["O", "8l", 0, 0.2093, 0.129], ["O", "8m", 0.2863, 0, 0.2453]], "relaxed_in": "r²SCAN", "starting_structure": "a measured one from the Crystallography Open Database"}, "ground_state": {"method": "r²SCAN", "program": "dft", "energy_above_hull_meV_per_atom": 0, "band_gap_eV": 5.2, "magnetic_order": "none"}, "notes_on_the_results": {"notes": ["With 2% less and more volume (steps of 0.02 in ln V), and the shape and atoms relaxed, the pressure changes by +1.83 and −1.69 GPa, which is a bulk modulus of 88.1 GPa. Each 1% of volume changes a by 0.21%, b by 0.43% and c by 0.36%.", "The r²SCAN gap changes by +87 meV when squeezed and by −144 meV when stretched. Those make no single slope. The squeezed side alone gives a dE/d ln V of −4.34 eV and the stretched side −7.19, and neither counts as a result.", "The least direct gap changes by +87 meV when squeezed and by −143 meV when stretched. Those make no single slope. The squeezed side alone gives a dE/d ln V of −4.33 eV and the stretched side −7.17, and neither counts as a result."]}, "run_times": {"this_property": ["r²SCAN relaxation in a fixed cell, 6 runs (33 atoms, 5×5×5 k-mesh): from 15 s (2 steps) to 35 s (5 steps) on 16 vCPUs (AMD EPYC), summing to 2.2 min.", "r²SCAN single point with band energies, 3 runs (33 atoms, 32 k-points, bands at 38 k-points): 10 to 13 s each on 16 vCPUs (AMD EPYC), summing to 34 s.", "Together these used 45 vCPU-minutes."]}}